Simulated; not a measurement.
{"formula": "Y4Ga12Sn", "space_group": "Im-3m", "property": "plasma frequency and Fermi velocity", "method": {"name": "r²SCAN", "program": "The DFT code and BoltzTraP2 26.3.1", "known_error": "In our tests on 28 metals, its plasma frequencies missed the measured ones by 13% in the median and were mostly too high, most of all in the magnets Fe and FeSn, at 1.7 and 2.6 times the measured."}, "notes": ["BoltzTraP2 interpolated the bands from 413 irreducible k-points. The sums over the Fermi surface are at 300 K, without spin–orbit coupling. The plasma frequency is Drude's, unscreened. All electrons are taken to have one mean free path λ, which isn't calculated. Correlations that make electrons heavier are left out.", "The remaining notes are on the crystal's structure and ground state.", "r²SCAN puts grey tin, the reference for Sn, about 0.1 eV per atom too far below white tin, the metal (against the real difference in Mehl et al., arXiv:2010.07168). So a metal's formation energy can be about 0.1 eV too high for each Sn atom, as our fit to measured intermetallics also finds, with a wide scatter. That changes its energy above the hull only where elemental Sn is a competing phase."], "values": {"plasma_frequency_eV": 4.55, "rms_fermi_velocity_1e5_m_per_s": 5.96, "resistivity_times_mean_free_path_1e-16_ohm_m2": 16.4}, "structure": {"cell": {"a": 8.772}, "sites": [["Y", "8c", 0.25, 0.25, 0.25], ["Ga", "12d", 0.25, 0, 0.5], ["Ga", "12e", 0.3224, 0, 0], ["Sn", "2a", 0, 0, 0]], "relaxed_in": "r²SCAN", "starting_structure": "a calculated one from the Alexandria database"}, "ground_state": {"method": "r²SCAN", "program": "dft", "energy_above_hull_meV_per_atom": 71, "magnetic_order": "none"}, "notes_on_the_results": {"notes": ["On their own k-mesh, these sums have 0.44 states per eV and atom at the Fermi level."]}, "run_times": {"this_property": ["r²SCAN single point with band energies (17 atoms, 6×6×6 k-mesh, bands at 16 k-points): 27 s on 4 vCPUs (Intel Xeon).", "r²SCAN single point with band energies, 8 runs (17 atoms, 6×6×6 k-mesh): from 6 s (bands at 35 k-points) to 86 s (bands at 320 k-points) on 16 vCPUs, summing to 5.7 min.", "BoltzTraP2, band interpolation and Boltzmann transport, 5 runs (17 atoms): from 4 s (6 bands, 16 irreducible k-points) to 12 s (7 bands, 413 irreducible k-points) on 4 vCPUs (AMD EPYC), summing to 37 s.", "Together these used 96 vCPU-minutes."]}}